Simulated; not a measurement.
{"formula": "Tm5Ir3", "space_group": "P4/ncc", "property": "Mössbauer parameters", "of": {"nucleus": "193Ir"}, "method": {"name": "r²SCAN", "program": "our DFT code", "known_error": "These runs use's own PAW data, which differ from the ground state's."}, "notes": ["Spin–orbit coupling is left out, which can move the gradients at and beside Ir. In our tests it moved some heavy elements' by next to nothing, and Bi's in Bi₂Se₃ by over half.", "The remaining notes are on the crystal's structure and ground state.", "Tm is calculated as trivalent, with its 4f electrons held in the core, so their moment and levels are left out. Its PAW file is pslibrary's, regenerated with an added f projector that was set by agreement with VASP.", "The ground state's values with spin–orbit coupling are our DFT code's without it, plus the changes that VASP finds in r²SCAN, since our DFT code can't add it with our PAW files that hold 4f electrons in the core."], "caution": "The crystal's structure or ground state is in some doubt; see the notes after the results.", "structure": {"origin_choice": 2, "cell": {"a": 10.653, "c": 6.265}, "sites": [["Tm", "4b", 0.75, 0.25, 0], ["Tm", "16g", 0.0416, 0.162, 0.1177], ["Ir", "4c", 0.25, 0.25, 0.3704], ["Ir", "8f", 0.0967, 0.9033, 0.25]], "relaxed_in": "r²SCAN", "starting_structure": "a calculated one from the Materials Project"}, "values": {"sites": {"Ir1": {"isomer_shift_mm_per_s": 2.25, "quadrupole_splitting_mm_per_s": -4.03, "Vzz_1e21_V_per_m2": -26.1, "asymmetry": 0, "Vzz_axis": "along c (towards a neighbouring Ir)"}, "Ir2": {"isomer_shift_mm_per_s": 2.7, "quadrupole_splitting_mm_per_s": -2.9, "Vzz_1e21_V_per_m2": -18.4, "asymmetry": 0.33, "Vzz_axis": "at 70° to its shortest bond (to Tm)"}}, "mean_isomer_shift_mm_per_s": 2.55}, "ground_state": {"method": "r²SCAN", "program": "our DFT code", "energy_above_hull_meV_per_atom": null, "magnetic_order_without_4f_moments": "none"}, "notes_on_the_results": {"notes": ["The parameters are for atoms at rest. Velocities are for the γ ray of 73 keV. The splitting has the sign of eQVzz, for the ground level's tabulated quadrupole moment Q of +751 mb (Stone, IAEA, INDC(NDS)-0833, 2021). A site's number counts its element's sites in the structure's order.", "By Löwdin's projections in our DFT code, Ir1's d orbitals hold 8.15 electrons, and dxy + dx²−y² − (dxz + dyz)/2 − dz² is +0.12, with z along the axis of Vzz; Ir2's d orbitals hold 8.19 electrons, and dxy + dx²−y² − (dxz + dyz)/2 − dz² is 0.00, with z along the axis of Vzz. These counts move charge from anions to cations, so they compare only between sites with like neighbours, and to about 0.03 electron. A positive imbalance makes Vzz more positive, but uneven p orbitals, which aren't counted, often outweigh it.", "The isomer shift is against Ir metal, from the density at the nucleus by a straight line that is fitted to the measured shifts of 7 sites. So few sites make the known error itself unsure, and five of them are complex ions, which we calculated in salts of our own choice. Any hyperfine field from the 4f moments of Tm is left out.", "The remaining notes are on the crystal's structure and ground state.", "Learned potentials relaxed some other structures of this formula and put them higher, and DFT didn't calculate them, so one may still be lower.", "We don't give the energy above the hull, which is in doubt."]}, "run_times": {"this_property": ["Our DFT code, r²SCAN single point with electric field gradients (32 atoms, 144 k-points): 5.6 min on 4 vCPUs (Intel Xeon).", "Our DFT code, r²SCAN single point with electric field gradients on a coarser k-mesh as a check (32 atoms, 72 k-points): 66 s on 4 vCPUs (Intel Xeon).", "Our DFT code, r²SCAN single point (32 atoms, 128 k-points): 48 s on 16 vCPUs (AMD EPYC).", "Together these used 40 vCPU-minutes."]}}